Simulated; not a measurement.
{"series": "Permittivity and gap: rutile TiO₂ with 3 M for Ti and 1 Li for Ti in 16 formula units, in the lowest arrangement found, stress-free", "what_changes": "M", "about": "These values are gathered from the members' own records, and the series may have further members that aren't given here. A pair of members is compared in the methods that have both. The methods disagree on it if two put it in opposite orders, each by more than any stated margin, and it's otherwise too close to tell if one is within that margin. Signs are counted likewise. A percentage is null where the mean size is within the margin. Agreement between methods doesn't show that they're right.", "quantities": [{"quantity": "1000 over the mean static permittivity", "methods_and_checks": ["DFT in VASP at 0 K, in small ordered cells, from structures that the learned potential PET-MAD proposed. Each functional has its own relaxations. A ferroelectric cell's permittivity is that of one frozen domain. So a dopant or strain that makes it more polar can lower it here, and yet raise it at room temperature, by bringing the Curie point nearer. No such permittivity has a check against measurements. Of the checks against measurements that bear on such cells, r²SCAN+rVV10 passed 1 and missed 3, as the members' records say. It missed the check of changes with doping and alloying. A doped cell is one arrangement in one shape of cell, either of which can decide the sign of a change. Undoped rutile TiO₂ is much too soft here. Its permittivity in r²SCAN+rVV10 is about 270 along a and 440 along c, against a measured 90 and 167 at room temperature, and 115 and 251 at 4 K (Samara and Peercy). So it probably turns polar too readily with strain or dopants. In PBEsol even the stress-free crystal distorts, by its vibration at (½, ½, ¼), which the real one doesn't."]}, {"quantity": "the permittivity between fields of ±1 MV/cm along the most polarisable axis", "methods_and_checks": ["DFT in VASP at 0 K, in small ordered cells, from structures that the learned potential PET-MAD proposed. Each functional has its own relaxations. Of the checks against measurements that bear on such cells, r²SCAN+rVV10 passed none and missed 1, as the members' records say. A doped cell is one arrangement in one shape of cell, either of which can decide the sign of a change."], "agreement": {"margin": 4.6, "all methods": {"on_each_pair's_order": {"agree": 6, "disagree": 0}}}}, {"quantity": "the gap, in eV", "methods_and_checks": ["DFT in VASP at 0 K, in small ordered cells, from structures that the learned potential PET-MAD proposed. Each functional has its own relaxations, but for the hybrids and any G₀W₀, which are on the r²SCAN+rVV10 structures. Of the checks against measurements that bear on such cells, HSE06 passed 1 and missed none, as the members' records say. A doped cell is one arrangement in one shape of cell, either of which can decide the sign of a change."], "agreement": {"margin": 0.02, "all methods": {"on_each_pair's_order": {"agree": 5, "disagree": 1}}}}]}